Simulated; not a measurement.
{"material": "amorphous La₀.₉Tm₀.₁O₁.₅ on AlGaAs₂", "family": "amorphous insulators on silicon, germanium and other cubic channels", "design": {"channel": "AlGaAs2", "host": "La", "guest": "Tm", "share": 0.1, "nitrogen": 0}, "what": "one cell of amorphous La₀.₉Tm₀.₁O₁.₅", "formula": "La34Tm4O57", "method": "Quenched from the melt with the learned potential PET-MAD, which also gave the vibrations, and relaxed with its cell in r²SCAN (our DFT code). The gap with vibrations is from one snapshot, so its difference from the gap at rest is noisy. A gap is at Γ. It passes over one filled level for every 20 anions, and up to as many empty ones that are spread over fewer than ten atoms. The optical permittivity is from r²SCAN in VASP.", "check_against_measurements": {"summary": "This method failed its check, against internal photoemission from one group on 12 channels and photoemission from seven groups on silicon. Between channels, a change in the insulator's conduction edge over the channel's valence edge was 0.68 eV off (root mean square), where 0.5 was allowed and predicting no change gives 0.70. A change of insulator was 0.69 eV off for electrons, against 0.64, and 0.87 for holes, against 0.92. Without silica, both were about twice as far off as predicting no change. Against internal photoemission, the conduction edges of insulators other than silica lay 0.5 eV too low on silicon, on average, and 0.5 eV too high on germanium. Barriers for holes were 0.7 eV too high on average, and Al₂O₃'s and HfO₂'s on silicon 0.9 to 2.3 eV too high. Nine of the alloy channels weren't compared, SiGe among them. The channel's gap, which the barrier for electrons subtracts, is unchecked, as are the density, the permittivity and the bonds.", "properties": {}}, "known_limit": "Where our DFT code holds a lanthanide's 4f shell in the core, it uses pslibrary's PAW files with an added f projector. That projector was set by agreement with VASP, so a repeat in VASP isn't wholly independent.", "caveats": ["The learned potential treated Tm as Lu. DFT has Tm with its 4f shell in the core, so the edges leave out any 4f levels.", "By our own rule, a cell is partly crystallised if its cations' strongest Bragg peak is over half a perfect crystal's. Glassy ones have 0.15 to 0.4 of it, and some lie between.", "The hybrid's gaps of these glasses can miss those of real films by about 2 eV either way. Silica's is 9.9 eV against a measured 8.9 (Afanas'ev and Stesmans, 2000)."], "quench_ps": 13.8, "partly_crystallised": false, "density_g_cm3": 6.362, "optical_permittivity_zz": 4.179, "gap_ev": {"r2scan": 3.791, "hse06": 4.77, "dielectric_dependent_pbe0": 5.413, "dielectric_dependent_pbe0_with_vibrations": 5.206}, "cations": {"La": {"anions_around": 6.265, "median_bond_angstrom": 2.454}, "Tm": {"anions_around": 6.0, "median_bond_angstrom": 2.245}}, "largest_force_left_ev_angstrom": 0.05, "structure_from_learned_potential": {"lattice_angstrom": [[11.783, 0.0, 0.0], [0.0, 11.783, 0.0], [0.0, 0.0, 11.783]], "sites_fractional": [["O", 0.7645, 0.0132, 0.8339], ["O", 0.8462, 0.8848, 0.2706], ["Tm", 0.772, 0.2453, 0.4116], ["La", 0.2128, 0.3809, 0.2345], ["La", 0.9946, 0.9978, 0.1923], ["O", 0.9562, 0.5927, 0.5836], ["La", 0.4824, 0.192, 0.3074], ["O", 0.9546, 0.5665, 0.8816], ["La", 0.9852, 0.714, 0.7467], ["La", 0.7176, 0.2045, 0.816], ["La", 0.4854, 0.5667, 0.7374], ["La", 0.6663, 0.4321, 0.1988], ["O", 0.172, 0.6549, 0.0032], ["O", 0.376, 0.5176, 0.8924], ["La", 0.4565, 0.5916, 0.3995], ["Tm", 0.9315, 0.9725, 0.9198], ["La", 0.1724, 0.5506, 0.5561], ["O", 0.5752, 0.618, 0.2459], ["O", 0.0907, 0.6549, 0.3939], ["O", 0.5378, 0.9024, 0.7359], ["O", 0.3246, 0.972, 0.5922], ["La", 0.951, 0.4974, 0.3543], ["La", 0.4764, 0.3325, 0.9677], ["O", 0.7201, 0.4859, 0.603], ["O", 0.6852, 0.1478, 0.2858], ["La", 0.8943, 0.4152, 0.6437], ["O", 0.0907, 0.0043, 0.0221], ["O", 0.1384, 0.3964, 0.4212], ["Tm", 0.7058, 0.9813, 0.3476], ["O", 0.6452, 0.6355, 0.8086], ["O", 0.3132, 0.3182, 0.0783], ["La", 0.9432, 0.3074, 0.0862], ["La", 0.2978, 0.9907, 0.3826], ["La", 0.6884, 0.1286, 0.0898], ["La", 0.677, 0.8254, 0.8594], ["O", 0.45, 0.2088, 0.657], ["La", 0.2278, 0.1471, 0.0264], ["O", 0.7978, 0.5691, 0.0984], ["O", 0.567, 0.765, 0.0297], ["La", 0.7451, 0.4943, 0.9109], ["La", 0.2168, 0.7122, 0.2546], ["La", 0.4377, 0.6212, 0.0685], ["La", 0.4999, 0.872, 0.5467], ["O", 0.3301, 0.5485, 0.2439], ["O", 0.1304, 0.3976, 0.6873], ["O", 0.7094, 0.8781, 0.5002], ["O", 0.6384, 0.9427, 0.1777], ["O", 0.3564, 0.7659, 0.3974], ["O", 0.0002, 0.8757, 0.5934], ["O", 0.0799, 0.2051, 0.2065], ["O", 0.2934, 0.1958, 0.4032], ["O", 0.7316, 0.216, 0.6098], ["O", 0.5491, 0.2744, 0.1461], ["La", 0.1461, 0.9711, 0.6856], ["La", 0.2797, 0.2722, 0.5875], ["O", 0.0736, 0.8572, 0.8497], ["O", 0.5902, 0.3871, 0.7968], ["La", 0.7177, 0.7495, 0.1732], ["O", 0.5412, 0.6736, 0.5612], ["O", 0.1042, 0.9701, 0.3622], ["O", 0.6026, 0.3439, 0.3937], ["O", 0.3313, 0.7956, 0.1156], ["Tm", 0.187, 0.8456, 0.9948], ["O", 0.0977, 0.3034, 0.9619], ["O", 0.9211, 0.3276, 0.4759], ["O", 0.8816, 0.1031, 0.0523], ["O", 0.9756, 0.0576, 0.7632], ["O", 0.8068, 0.7977, 0.707], ["O", 0.3853, 0.4665, 0.5693], ["O", 0.8298, 0.6575, 0.3688], ["O", 0.0741, 0.8114, 0.1549], ["O", 0.8373, 0.3484, 0.2646], ["O", 0.5446, 0.1343, 0.9314], ["O", 0.5155, 0.0106, 0.3987], ["La", 0.5767, 0.3439, 0.592], ["La", 0.4203, 0.0565, 0.7822], ["O", 0.8485, 0.8166, 0.9902], ["O", 0.2398, 0.1516, 0.8073], ["O", 0.8699, 0.3241, 0.8159], ["La", 0.7428, 0.675, 0.557], ["O", 0.1192, 0.1502, 0.5918], ["La", 0.4582, 0.9352, 0.0845], ["La", 0.9756, 0.6559, 0.0588], ["La", 0.1769, 0.5053, 0.8779], ["La", 0.967, 0.8074, 0.412], ["O", 0.3541, 0.062, 0.1946], ["O", 0.5757, 0.4884, 0.0295], ["O", 0.7461, 0.3123, 0.0158], ["O", 0.8601, 0.0818, 0.4298], ["La", 0.8309, 0.9892, 0.6283], ["O", 0.0479, 0.4818, 0.1777], ["O", 0.3207, 0.9647, 0.9408], ["La", 0.0579, 0.2342, 0.7845], ["La", 0.0524, 0.1868, 0.4158], ["O", 0.1769, 0.6372, 0.7267]]}, "structure_after_r2scan": {"lattice_angstrom": [[11.943, -0.08, -0.2], [-0.08, 11.703, 0.403], [-0.2, 0.403, 11.802]], "sites_fractional": [["O", 0.7602, 0.9961, 0.8207], ["O", 0.8536, 0.9011, 0.2809], ["Tm", 0.7467, 0.2492, 0.4383], ["La", 0.2193, 0.3919, 0.2407], ["La", 0.0056, 0.9834, 0.1773], ["O", 0.9862, 0.6091, 0.5807], ["La", 0.4755, 0.2012, 0.297], ["O", 0.9363, 0.5602, 0.8783], ["La", 0.9989, 0.7113, 0.7485], ["La", 0.7413, 0.1951, 0.83], ["La", 0.4289, 0.6089, 0.7198], ["La", 0.6825, 0.4353, 0.1907], ["O", 0.1557, 0.6674, 0.9534], ["O", 0.3749, 0.5049, 0.8936], ["La", 0.4649, 0.5628, 0.3958], ["Tm", 0.9256, 0.965, 0.9118], ["La", 0.182, 0.5676, 0.5326], ["O", 0.5767, 0.61, 0.2353], ["O", 0.0834, 0.6503, 0.3586], ["O", 0.5135, 0.8852, 0.7353], ["O", 0.3159, 0.9632, 0.5931], ["La", 0.9397, 0.5067, 0.332], ["La", 0.4855, 0.3311, 0.9719], ["O", 0.744, 0.4915, 0.6647], ["O", 0.6683, 0.1498, 0.3109], ["La", 0.9225, 0.4215, 0.6501], ["O", 0.0909, 0.0215, 0.9995], ["O", 0.1219, 0.3987, 0.4199], ["Tm", 0.7107, 0.9803, 0.3591], ["O", 0.6011, 0.637, 0.8036], ["O", 0.3429, 0.3013, 0.1253], ["La", 0.9496, 0.3133, 0.0756], ["La", 0.2695, 0.0364, 0.3982], ["La", 0.7011, 0.1365, 0.1102], ["La", 0.6647, 0.8164, 0.8558], ["O", 0.442, 0.2201, 0.6564], ["La", 0.2367, 0.1467, 0.0639], ["O", 0.8243, 0.5792, 0.1539], ["O", 0.5733, 0.7781, 0.0336], ["La", 0.7327, 0.496, 0.8742], ["La", 0.2306, 0.7462, 0.2657], ["La", 0.4489, 0.6235, 0.0705], ["La", 0.4784, 0.8627, 0.5389], ["O", 0.329, 0.5591, 0.2417], ["O", 0.1259, 0.3854, 0.6983], ["O", 0.6894, 0.8773, 0.5127], ["O", 0.6369, 0.9465, 0.1941], ["O", 0.3313, 0.709, 0.441], ["O", 0.9903, 0.8739, 0.5937], ["O", 0.0854, 0.1781, 0.2111], ["O", 0.3108, 0.2454, 0.3861], ["O", 0.7143, 0.2164, 0.6215], ["O", 0.5716, 0.278, 0.1422], ["La", 0.1381, 0.9809, 0.6706], ["La", 0.2668, 0.2796, 0.5827], ["O", 0.0665, 0.8672, 0.8393], ["O", 0.6066, 0.3488, 0.8145], ["La", 0.7279, 0.7563, 0.1795], ["O", 0.546, 0.6556, 0.5479], ["O", 0.1231, 0.9126, 0.3383], ["O", 0.5974, 0.3646, 0.4051], ["O", 0.3351, 0.7896, 0.0993], ["Tm", 0.1909, 0.8532, 0.9797], ["O", 0.1295, 0.3132, 0.9773], ["O", 0.8923, 0.3513, 0.4764], ["O", 0.8764, 0.1014, 0.0265], ["O", 0.9666, 0.069, 0.7504], ["O", 0.8126, 0.7776, 0.7242], ["O", 0.3779, 0.468, 0.5763], ["O", 0.8201, 0.6622, 0.385], ["O", 0.0866, 0.8111, 0.1239], ["O", 0.8547, 0.3166, 0.2565], ["O", 0.5583, 0.1166, 0.9587], ["O", 0.4775, 0.0086, 0.4058], ["La", 0.5729, 0.3595, 0.6188], ["La", 0.4187, 0.0547, 0.7728], ["O", 0.8462, 0.8147, 0.0073], ["O", 0.2332, 0.144, 0.7483], ["O", 0.8976, 0.312, 0.8201], ["La", 0.7356, 0.6743, 0.5701], ["O", 0.1353, 0.1259, 0.5182], ["La", 0.4657, 0.9416, 0.0854], ["La", 0.9818, 0.6512, 0.0498], ["La", 0.1836, 0.5011, 0.873], ["La", 0.9701, 0.7941, 0.4221], ["O", 0.3437, 0.0499, 0.2028], ["O", 0.587, 0.4913, 0.0226], ["O", 0.7629, 0.3269, 0.0153], ["O", 0.8462, 0.0893, 0.4498], ["La", 0.8243, 0.9836, 0.6319], ["O", 0.0465, 0.4723, 0.1621], ["O", 0.3237, 0.9882, 0.9417], ["La", 0.072, 0.2179, 0.8199], ["La", 0.0094, 0.2134, 0.3949], ["O", 0.2243, 0.6323, 0.7097]]}, "run_times": ["r²SCAN and HSE06 on the channel's crystal in our DFT code (8 atoms): 41 s on 16 vCPUs (AMD EPYC).", "melt, quench and vibrations of the glass with PET-MAD, 6 runs (95 atoms): 990 to 1,668 s each on 4 vCPUs (AMD EPYC, Intel Xeon).", "r²SCAN relaxation of the glass in our DFT code, 6 runs (95 atoms): 172 to 1,456 s each on 16 vCPUs (AMD EPYC, Intel Xeon).", "levels of the glass in our DFT code, once with HSE06 and twice with dielectric-dependent PBE0, 6 runs (95 atoms): 275 to 495 s each on 16 vCPUs (AMD EPYC, Intel Xeon).", "melt and quench of the insulator on the channel with PET-MAD, 10 runs (220 atoms): 492 to 1,166 s each on 16 vCPUs (AMD EPYC, Intel Xeon).", "r²SCAN relaxation of the stack in our DFT code, 10 runs (220 atoms): 289 to 1,068 s each on 16 vCPUs (AMD EPYC, Intel Xeon)."]}